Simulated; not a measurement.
{"formula": "Zn7(SO4)2(OH)10", "space_group": "P-1", "property": "band gap under pressure", "method": {"name": "r²SCAN, from cells of slightly less and more volume with the shape and atoms relaxed, at 0 K", "program": "dft", "known_error": "In our tests of r²SCAN on nine mostly stiff crystals without moments, the gap's dE/d ln V was on average 1.0 eV from the measured one and its dE/dP 7 meV per GPa, though a soft crystal's error per GPa can be many times that."}, "notes": ["The remaining notes are on the crystal's structure and ground state.", "The gap in r²SCAN is typically 20 to 30% too narrow, by our tests."], "values": {"gap_slope_with_pressure_meV_per_GPa": 25.4, "gap_slope_with_log_volume_eV": -1.61, "least_direct_gap_slope_with_log_volume_eV": -1.01, "hydrostatic_bulk_modulus_GPa": 63.5}, "structure": {"cell": {"a": 5.452, "b": 8.013, "c": 8.941, "alpha": 67.11, "beta": 85.32, "gamma": 84.61}, "sites": [["Zn", "1a", 0, 0, 0], ["Zn", "2i", -0.0009, 0.6584, 0.332], ["Zn", "2i", 0.4605, 0.6512, 0.6066], ["Zn", "2i", 0.4963, 0.8127, 0.1883], ["H", "2i", 0.1089, 0.3222, 0.4009], ["H", "2i", 0.2297, -0.0064, 0.7445], ["H", "2i", 0.2248, 0.6607, 0.0631], ["H", "2i", 0.2163, 0.8929, 0.4005], ["H", "2i", 0.253, 0.4458, 0.8498], ["S", "2i", 0.2848, 0.221, 0.1766], ["O", "2i", 0.0879, 0.1553, 0.3037], ["O", "2i", 0.1855, 0.402, 0.4401], ["O", "2i", 0.196, 0.0893, 0.7857], ["O", "2i", 0.1988, 0.7513, 0.1107], ["O", "2i", 0.2326, 0.4073, 0.0639], ["O", "2i", 0.2898, 0.7751, 0.4065], ["O", "2i", 0.2966, 0.435, 0.7453], ["O", "2i", 0.3189, 0.0979, 0.0827], ["O", "2i", 0.4767, 0.7961, 0.7435]], "relaxed_in": "r²SCAN", "starting_structure": "a calculated one from the Materials Project"}, "ground_state": {"method": "r²SCAN", "program": "dft", "energy_above_hull_meV_per_atom": 0, "band_gap_eV": 3.69, "magnetic_order": "none"}, "notes_on_the_results": {"notes": ["With 2% less and more volume (steps of 0.02 in ln V), and the shape and atoms relaxed, the pressure changes by +1.34 and −1.20 GPa, which is a bulk modulus of 63.5 GPa. Each 1% of volume changes a by 0.35%, b by 0.32% and c by 0.29%, and the angles too.", "The r²SCAN gap changes by +32 meV when squeezed and by −32 meV when stretched, so dE/d ln V is −1.61 eV and dE/dP is 25.4 meV per GPa.", "The least direct gap changes by +21 meV when squeezed and by −19 meV when stretched, so its dE/d ln V is −1.01 eV and its dE/dP is 16.0 meV per GPa."]}, "run_times": {"this_property": ["r²SCAN relaxation in a fixed cell, 11 runs (37 atoms, 112 k-points): from 29 s (2 steps) to 60 s (6 steps) on 16 vCPUs (AMD EPYC), summing to 8.7 min.", "r²SCAN single point with band energies, 3 runs (37 atoms, 36 k-points): from 11 s to 19 s (both of those: bands at 74 k-points) on 16 vCPUs (AMD EPYC), summing to 47 s.", "Together these used 2.5 vCPU-hours."]}}